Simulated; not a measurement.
{"material": "amorphous Al₆₇Si₂₄Zr₉ oxynitride with 35% N", "family": "silicate glasses and oxynitrides", "design": {"base": "Al", "second": "Zr", "second_percent": 9, "third": "Si", "third_percent": 24, "fourth": null, "fourth_percent": 0, "nitrogen": 35}, "nominal_atomic_percent": {"Al": 27.72, "N": 20.52, "O": 38.11, "Si": 9.93, "Zr": 3.72}, "method": "One cell of this glass, which learned potentials quenched from the melt and DFT then relaxed. One cell's values scatter about the glass's. Springs kept the hot anions from pairing. So fast a quench leaves more disorder than a real glass has, and the composition may really crystallise or unmix. VASP then calculated the cells in r²SCAN+rVV10 at one k-point, without spin. A cell counts as relaxed if no force is over 0.15 eV/Å. A learned potential proposes how the ions follow a strain or a field, and directions in which it slides are pinned. That can leave one cell's modulus a fifth too high. The moduli are Voigt's averages, an upper bound. Neighbours are counted within 1.32 times the cation's usual distance to its three nearest anions, and their means are over the cations. The mean bond length averages each kind of bond's median. The formation energy is from the elements' crystals and molecules, whose runs had their own cutoff and k-meshes, with no correction. The electrons' responses are plain r²SCAN's. The spectrum is of independent electrons on a finer mesh, with the empty bands raised by HSE06's shift. Tauc's line is fitted where α is 30,000 to 200,000 per cm, and no gap is given where it ends well below the cells' lowest transitions. The index is at 633 nm, from ε∞ in a finite field, with that spectrum's dispersion.", "check_against_measurements": {"summary": "Against measurements on dense films and bulk glasses of oxides and oxynitrides, this method's mean error, and its root-mean-square error in a change, were: density 1% low and 5% (45 cases); Young's modulus 18% low and 21% (29 cases); index 1% high and 3% (34 cases); dielectric constant κ 3% low and 37% (76 cases); Tauc gap 13% low and 23% (31 cases, and 1 with no value). Over amorphous materials of all sorts, they were 1% high and 2% for 50 bond lengths, and 1% high and 13% for 53 coordination numbers. No formation energy or thermal conductivity was compared.", "properties": {"density": {"bar": "met", "least_change_taken_as_resolved": "12%"}, "Young's modulus": {"bar": "missed, with an error in a change of 21% (23% among films), against a bar of 11% and 64% for predicting no change", "least_change_taken_as_resolved": "26%"}, "refractive index": {"bar": "missed, with an error in a change of 4.1% among films, against a bar of 3.5% and 19% for predicting no change", "least_change_taken_as_resolved": "7%"}, "dielectric constant κ": {"bar": "missed, with an error in a change of 37% (45% among films), against a bar of 15% and 90% for predicting no change", "least_change_taken_as_resolved": "45%"}, "Tauc gap": {"bar": "missed, with an error in a change of 23%, against a bar of 9% and 39% for predicting no change", "least_change_taken_as_resolved": "26%"}, "mean bond length": {"bar": "missed, with an error in a change of 2.7% among films, against a bar of 2% and 22% for predicting no change", "least_change_taken_as_resolved": "4%"}, "mean coordination number": {"bar": "missed, with an error in a change of 13% (15% among films), against a bar of 10% and 69% for predicting no change", "least_change_taken_as_resolved": "17%"}}}, "atoms_in_the_cell": {"Al": 28, "N": 20, "O": 38, "Si": 10, "Zr": 3}, "density_g_per_cm3": 3.23, "youngs_modulus_gpa": 173.702, "mean_coordination": 4.39, "mean_bond_length_angstrom": 1.845, "formation_energy_ev_per_atom": -2.469, "static_dielectric_constant": 9.074, "refractive_index": 1.848, "tauc_gap_ev": 3.782, "bulk_modulus_gpa": 122.601, "shear_modulus_gpa": 68.719, "electronic_dielectric_constant": 3.326, "hse06_gap_between_levels_at_gamma_ev": 4.235, "failures": [], "structure_from_the_learned_potential": {"cubic_cell_side_angstrom": 10.423, "positions_angstrom": {"Al": [[7.689, 8.686, 2.462], [8.305, 7.442, 6.053], [2.843, 4.555, 0.116], [5.872, 3.059, 7.325], [9.971, 6.18, 8.59], [1.312, 2.043, 9.747], [6.959, 5.542, 7.347], [0.34, 5.587, 4.971], [8.491, 10.26, 4.875], [5.055, 6.584, 9.772], [9.272, 0.563, 9.687], [0.781, 2.372, 4.582], [9.04, 3.372, 2.856], [9.747, 3.931, 0.202], [6.617, 2.032, 4.268], [3.353, 6.632, 4.286], [9.804, 7.963, 0.631], [4.652, 9.692, 0.46], [7.601, 6.227, 0.149], [3.658, 5.317, 7.337], [10.365, 0.394, 2.16], [0.345, 8.518, 3.537], [3.679, 1.691, 8.849], [2.595, 7.831, 1.754], [6.956, 9.116, 10.096], [1.532, 2.827, 2.155], [1.295, 5.7, 2.159], [8.713, 3.144, 5.929]], "N": [[1.079, 4.252, 1.009], [7.497, 0.387, 9.592], [4.138, 0.636, 1.975], [4.047, 3.736, 1.441], [0.765, 7.479, 2.032], [1.527, 8.541, 5.047], [0.027, 3.845, 5.68], [6.259, 9.389, 1.479], [9.221, 9.625, 3.268], [3.783, 0.102, 4.814], [3.107, 6.103, 1.391], [10.329, 2.132, 2.995], [2.831, 9.234, 0.604], [6.679, 6.618, 5.878], [1.549, 10.105, 3.024], [4.818, 5.711, 3.674], [1.647, 1.429, 1.028], [10.137, 9.858, 0.472], [8.491, 7.109, 1.786], [1.31, 0.904, 5.637]], "O": [[1.816, 5.766, 3.952], [9.462, 6.931, 4.513], [8.707, 6.377, 7.395], [6.223, 2.026, 1.12], [7.419, 5.471, 3.56], [3.654, 8.13, 3.232], [0.759, 6.464, 6.505], [5.917, 2.204, 5.8], [9.941, 2.248, 9.934], [9.942, 4.982, 3.203], [2.144, 8.461, 7.748], [0.685, 2.34, 7.706], [3.31, 6.734, 6.129], [5.278, 8.372, 9.724], [6.543, 5.989, 9.045], [6.043, 2.747, 9.023], [2.346, 2.792, 3.837], [5.154, 2.494, 3.487], [4.135, 2.107, 7.272], [3.623, 5.702, 9.115], [10.23, 0.001, 8.169], [7.608, 3.817, 7.065], [6.889, 0.31, 4.187], [9.166, 1.339, 6.053], [8.436, 3.766, 1.337], [2.504, 4.14, 6.688], [8.568, 9.11, 6.108], [4.843, 0.691, 9.763], [2.746, 3.094, 9.465], [5.242, 4.692, 7.105], [8.159, 7.898, 9.97], [0.55, 4.728, 8.441], [2.228, 0.683, 8.917], [0.328, 7.486, 9.541], [5.751, 5.977, 0.96], [9.06, 5.403, 9.934], [8.041, 2.999, 4.273], [6.529, 7.99, 3.703]], "Si": [[6.26, 6.4, 4.296], [2.128, 10.103, 4.681], [2.521, 0.188, 1.682], [0.98, 3.877, 7.159], [6.332, 1.512, 9.986], [1.88, 7.635, 6.417], [4.8, 2.271, 1.89], [0.175, 0.971, 6.912], [4.552, 5.339, 1.992], [8.794, 6.176, 3.133]], "Zr": [[5.154, 9.635, 3.394], [3.826, 2.055, 5.28], [1.384, 9.292, 9.384]]}}, "structure_relaxed_by_dft": {"cubic_cell_side_angstrom": 10.416, "positions_angstrom": {"Al": [[7.686, 8.682, 2.449], [8.313, 7.438, 6.051], [2.843, 4.546, 0.117], [5.866, 3.064, 7.329], [9.967, 6.169, 8.583], [1.301, 2.04, 9.726], [6.951, 5.547, 7.343], [0.343, 5.581, 4.964], [8.488, 10.249, 4.867], [5.044, 6.592, 9.757], [9.256, 0.552, 9.681], [0.772, 2.362, 4.584], [9.03, 3.372, 2.863], [9.728, 3.923, 0.197], [6.614, 2.03, 4.265], [3.361, 6.606, 4.28], [9.792, 7.955, 0.634], [4.643, 9.704, 0.461], [7.588, 6.232, 0.144], [3.653, 5.313, 7.324], [10.359, 0.395, 2.152], [0.349, 8.52, 3.53], [3.664, 1.685, 8.837], [2.594, 7.825, 1.759], [6.942, 9.115, 10.083], [1.515, 2.82, 2.154], [1.294, 5.692, 2.157], [8.699, 3.14, 5.935]], "N": [[1.073, 4.249, 1.003], [7.483, 0.384, 9.57], [4.138, 0.627, 1.955], [4.062, 3.728, 1.432], [0.761, 7.47, 2.031], [1.51, 8.543, 5.053], [0.026, 3.839, 5.682], [6.257, 9.392, 1.472], [9.211, 9.613, 3.258], [3.783, 0.123, 4.802], [3.107, 6.095, 1.388], [10.316, 2.122, 2.995], [2.825, 9.226, 0.609], [6.676, 6.635, 5.881], [1.547, 10.1, 3.026], [4.827, 5.692, 3.67], [1.629, 1.423, 1.023], [10.127, 9.848, 0.472], [8.478, 7.096, 1.781], [1.302, 0.899, 5.636]], "O": [[1.817, 5.755, 3.946], [9.458, 6.926, 4.517], [8.706, 6.365, 7.387], [6.234, 2.011, 1.127], [7.426, 5.467, 3.571], [3.642, 8.114, 3.25], [0.76, 6.447, 6.505], [5.921, 2.223, 5.796], [9.923, 2.242, 9.925], [9.94, 4.974, 3.211], [2.15, 8.446, 7.75], [0.686, 2.333, 7.707], [3.304, 6.723, 6.118], [5.27, 8.378, 9.721], [6.534, 6.002, 9.031], [6.078, 2.776, 9.027], [2.332, 2.796, 3.83], [5.146, 2.479, 3.486], [4.152, 2.119, 7.275], [3.614, 5.701, 9.1], [10.219, 0.001, 8.169], [7.605, 3.827, 7.069], [6.884, 0.307, 4.191], [9.155, 1.343, 6.046], [8.425, 3.765, 1.345], [2.507, 4.124, 6.675], [8.599, 9.104, 6.103], [4.84, 0.713, 9.754], [2.737, 3.091, 9.455], [5.239, 4.696, 7.089], [8.152, 7.904, 9.967], [0.555, 4.716, 8.446], [2.222, 0.675, 8.909], [0.326, 7.467, 9.541], [5.753, 5.985, 0.953], [9.045, 5.398, 9.925], [8.037, 3.0, 4.276], [6.522, 7.983, 3.689]], "Si": [[6.261, 6.392, 4.3], [2.13, 10.098, 4.681], [2.514, 0.191, 1.68], [0.982, 3.869, 7.157], [6.337, 1.523, 9.975], [1.875, 7.628, 6.411], [4.802, 2.261, 1.885], [0.17, 0.963, 6.908], [4.559, 5.328, 1.984], [8.794, 6.174, 3.13]], "Zr": [[5.151, 9.618, 3.397], [3.831, 2.082, 5.275], [1.385, 9.276, 9.387]]}}, "run_times": ["melt and quench on the learned potential PET-MAD-S 1.6 (with VASP's single points, to correct its pressure), 6 runs (99 to 104 atoms): 5,188 to 6,722 s each on 4 vCPUs (AMD EPYC, Intel Xeon).", "r²SCAN+rVV10 relaxation in VASP, 6 runs (99 to 104 atoms): 170 to 844 s each on 16 vCPUs (AMD EPYC, Intel Xeon).", "r²SCAN response to a field in VASP, 4 runs (99 to 104 atoms): 541 to 1,288 s each on 16 vCPUs (AMD EPYC, Intel Xeon).", "r²SCAN+rVV10 force constants in VASP, 4 runs (99 to 104 atoms): 352 to 618 s each on 16 vCPUs (AMD EPYC, Intel Xeon).", "r²SCAN+rVV10 elastic constants in VASP, 6 runs (99 to 104 atoms): 654 to 992 s each on 16 vCPUs (AMD EPYC).", "HSE06 levels in VASP, 4 runs (99 to 104 atoms): 143 to 194 s each on 16 vCPUs (AMD EPYC).", "r²SCAN optical spectrum in VASP, 4 runs (99 to 104 atoms): 366 to 804 s each on 16 vCPUs (AMD EPYC, Intel Xeon)."]}